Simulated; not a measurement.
{"formula": "Na2SiO3", "space_group": "Cmc2_1", "property": "relaxed structure and ground state", "method": {"name": "vdW-DF3-opt2", "program": "VASP 6.6.1", "in_general": "The crystal is relaxed with density functional theory in VASP, a plane-wave PAW code, using vdW-DF3-opt2, a nonlocal van der Waals functional, with spin. DFT starts from a learned potential's guess (PET-MAD or PET-OMat) where that lies near the starting structure, and from the starting structure too where the guess goes far. A few collinear magnetic orders are tried wherever a moment survives, and the relaxation keeps the starting symmetry unless such an order lowers it. All this is at 0 K, for perfectly ordered crystals, without zero-point energy, spin–orbit coupling or a Hubbard U. VASP gives the energies, forces and stresses, and our own optimiser moves the atoms and the cell, with the stress corrected for the finite cutoff."}, "structure": {"cell": {"a": 10.549, "b": 6.083, "c": 4.816}, "sites": [["Na", "8b", 0.1655, 0.1614, 0], ["Si", "4a", 0, 0.3415, 0.4622], ["O", "4a", 0, 0.4117, 0.1212], ["O", "8b", 0.1305, 0.2112, 0.5195]], "relaxed_in": "vdW-DF3-opt2", "starting_structure": "a measured one from the Crystallography Open Database", "before_relaxation": {"space_group": "Cmc2_1", "cell": {"a": 10.43, "b": 6.02, "c": 4.81}, "sites": [["Na", "8b", 0.166, 0.161, 0], ["Si", "4a", 0, 0.334, 0.437], ["O", "4a", 0, 0.423, 0.105], ["O", "8b", 0.13, 0.214, 0.5]]}}, "values": {"volume_Å3_per_atom": 12.88, "density_g_per_cm3": 2.62, "formation_energy_eV_per_atom": -2.483, "band_gap_eV": 3.89, "least_direct_gap_eV": 4.19, "magnetic_order": "none"}, "measured": ["Measured at an unlisted temperature: a = 10.430 Å, b = 6.020 Å and c = 4.810 Å (Grund and Pizy, Acta Crystallographica 5, 837, 1952; COD 2310858). The relaxed volume is 2.3% larger. In the measured cell, the relaxed fractional coordinates put every atom within 0.08 Å of its measured place."], "notes_on_the_results": {"notes": ["Relaxed Na₂SiO₃: space group Cmc2_1, 12 atoms in the primitive cell, 12.88 Å³ per atom, 2.62 g/cm³", "Neighbours: Na has 5 O at 2.29 to 2.55 Å [distorted NaO₅ trigonal bipyramid]. Si has 4 O (2 at 1.61, 1 at 1.68 and 1 at 1.70 Å) [SiO₄ tetrahedron, angles 102 to 117°]. O1 has 2 Si at 1.68 and 1.70 Å (132° apart) and 2 Na at 2.39 Å. O2 has 1 Si at 1.61 Å and 4 Na at 2.29 to 2.55 Å. The shortest Na–Si distance is 3.03 Å, Si–Si 3.08 Å and Na–Na 3.11 Å.", "Formation energy: −2.483 eV per atom, from bcc Na (space group Im-3m), Si (space group Fd-3m) and O₂ molecules.", "Magnetism: no moments survive from a start with parallel spins.", "Band gap (vdW-DF3-opt2): 3.89 eV, indirect, from the zone-boundary point k = (0, 0, 0.5) to Γ. The least direct gap is 4.19 eV, at Γ. Here k is in the reciprocal axes of the conventional cell."]}, "run_times": {"this_calculation": ["VASP, vdW-DF3-opt2 single point, 2 runs (12 atoms): 36 s (36 k-points, spin-polarised, light settings) and 57 s (120 k-points) on 16 vCPUs (AMD EPYC).", "The learned potential PET-OMat, finite-difference Hessian to precondition DFT's relaxation (12 atoms): 17 s on 4 vCPUs (AMD EPYC).", "VASP, vdW-DF3-opt2 relaxation (12 atoms, 36 k-points, 3 steps): 73 s on 16 vCPUs (Intel Xeon).", "VASP, vdW-DF3-opt2 single point with band energies (12 atoms, 72 k-points, bands at 107 k-points): 86 s on 16 vCPUs (AMD EPYC).", "Together these used 68 vCPU-minutes."]}}